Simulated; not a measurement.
{"material": "amorphous SiO₂/largely crystalline HfO₂ with an oxide layer of 75% Sr and 25% Nd", "family": "dipole layers between amorphous silica and largely crystalline hafnia", "design": {"dopant": "Nd", "codopant": "Sr", "share": 75}, "added_cations_1e14_per_cm2": {"Nd": 1.81, "Sr": 5.44}, "method": "Learned potentials made this structure. NEP89 quenched the two films, and PET-MAD relaxed them, and then, with every mass set to 25 u, melted the middle of the stack at 5000 K, held it at 3200 K for 4.5 ps, cooled it to 1400 K in 9 ps and then to 100 K, and relaxed it. r²SCAN in our DFT code at 500 eV (PAW, Γ point, dipole correction) then relaxed it for up to 12 steps, towards 0.12 eV/Å. Atoms tagged 0 stayed where the potentials put them, and those tagged 2 moved as one body. The undoped stacks' and crystalline oxides' values were calculated beforehand in our DFT code, with the same PAW files. A threshold shift is the vacuum step of a blank, which is the same stack with a layer of HfO₂, less this stack's. The learned potential is poor for open 4f shells, so it melted La in place of Nd, and only the DFT relaxation tells the two apart. There Nd is trivalent, with its 4f electrons held in the core, so their levels are left out of the gap.", "check_against_measurements": "This method missed its check: for six elements, differences between mean shifts were 0.32 V off, where 0.25 was allowed and predicting no change gives 0.44. That supports a large change's direction, and not its size. The other quantities are unchecked. No measured shift was compared for Nd. Measured with Sr alone, in other stacks: the most negative of five caps of unknown dose (Kirsch et al., Applied Physics Letters, 2008), whose shifts were 0.25 to 0.6 V in size (Sivasubramani et al., VLSI Symposium 2007).", "limits": "There is no silicon channel, gate metal or fixed charge, and the layer was put at the interface by hand. The potentials have no explicit long-range electrostatics. PET-MAD's energies favour large dipoles more than r²SCAN's do, so it probably exaggerates differences between layers. The slab's free faces can set its gap. The melt's height is fixed by an assumed volume for each oxide, which the added thickness mostly repeats.", "note": "This is one small glass. Its step scatters from glass to glass by 0.6 to 1.2 V, depending on the layer, so only the mean of many is a prediction. A state's shares are as our DFT code divides it among the atoms, and another division would give other shares.", "caution": "Some of these results are doubtful; see the notes after them.", "zero_of_the_shifts": "The blank only adds HfO₂ to HfO₂, which should shift nothing, yet its vacuum step lies 0.26 ± 0.05 V from that of the stack with no layer, for an unknown cause. So the zero of these shifts is unsure by about that much, and those from the blank were mostly more negative than the measured ones.", "threshold_shift_of_all_cells_V": {"mean": -0.955, "standard_error": 0.083, "cells": 128, "mean_from_the_stack_with_no_layer": -0.69}, "r2SCAN": {"vacuum_step_hafnia_less_silica_eV": -1.029, "slab_gap_eV": 4.213, "highest_filled_state_shares": {"Si": 0.05, "O": 0.94, "Hf": 0.0, "Sr": 0.01, "Nd": 0.0}, "lowest_empty_state_shares": {"Si": 0.05, "O": 0.56, "Hf": 0.1, "Sr": 0.15, "Nd": 0.14}, "threshold_shift_V": -0.576, "largest_force_left_eV_per_angstrom": 0.255, "dopants": {"Nd": {"effective_coordination_number": 4.6, "oxygen_bond_angstrom": 2.335, "share_of_its_oxygens_on_Si": 0.44, "share_of_its_oxygens_on_Hf": 0.67}, "Sr": {"effective_coordination_number": 5.41, "oxygen_bond_angstrom": 2.528, "share_of_its_oxygens_on_Si": 0.69, "share_of_its_oxygens_on_Hf": 0.45}}, "Si_O_Si_bridges": 41, "oxygens_on_one_Si": 14, "O_O_bonds": 0}, "structure_from_the_learned_potentials": {"cell_angstrom": [10.5, 10.5, 29.0], "elements": "Si Si O O Si O O Si O Si Si Si O O O O Si Si O O O O Si O O O O O Si O Si O O O O O Si O Si O Si O O O O O O O O O Si O Si Si Si Si O Si O O O O O Si Si O O O O O O Si O Hf O Hf O O O O O O O O O Hf O Hf Hf O O O O O O Hf Hf O Hf Hf O O O O O O Hf Hf O Hf Hf Hf O O Hf O Hf O O Hf O Hf O O Hf Hf O Hf O O O O O O Hf O O O O Hf O Hf O O Sr Sr Sr Nd O O Nd O O Sr O O O O Sr Sr O", "tags": "01100001000110100010110101011010010101101011100000010111000111101101010122212111112121121221121211112112222111212221222222221211222111221122111111111111111111111", "positions_angstrom": [[4.136, 7.156, 6.248], [7.834, 8.701, 13.39], [7.757, 2.072, 10.948], [8.192, 3.64, 8.567], [0.783, 10.255, 5.9], [3.46, 0.611, 8.932], [5.888, 6.121, 8.467], [3.706, 7.603, 11.9], [10.328, 5.417, 7.845], [1.398, 2.364, 6.394], [1.23, 7.497, 5.82], [5.209, 7.552, 14.43], [10.418, 8.939, 11.638], [1.045, 3.868, 5.97], [2.518, 2.824, 9.807], [9.166, 0.664, 8.766], [3.33, 0.616, 7.325], [4.938, 7.411, 8.864], [4.66, 6.914, 13.007], [4.761, 0.127, 6.786], [7.765, 1.635, 18.056], [5.819, 6.4, 15.359], [5.347, 4.935, 7.445], [3.217, 0.926, 11.549], [4.253, 4.158, 8.354], [3.225, 9.065, 12.444], [7.31, 9.97, 7.001], [1.355, 6.288, 9.696], [9.447, 7.771, 11.195], [4.71, 5.647, 6.129], [8.501, 3.234, 10.148], [0.608, 2.029, 7.775], [0.932, 1.259, 5.265], [1.068, 0.647, 9.993], [3.703, 7.352, 7.807], [3.379, 4.986, 10.73], [5.804, 9.42, 7.07], [5.057, 2.927, 10.626], [9.848, 4.873, 12.23], [8.168, 1.87, 6.62], [10.497, 1.509, 9.119], [9.794, 10.191, 6.497], [6.277, 8.674, 13.918], [3.912, 0.615, 14.028], [2.276, 6.793, 12.064], [0.265, 6.257, 5.376], [1.03, 7.616, 7.449], [5.348, 8.243, 6.002], [2.071, 10.156, 6.919], [5.714, 8.797, 8.573], [7.937, 3.423, 6.993], [10.067, 2.667, 10.123], [8.584, 0.428, 7.244], [2.589, 1.256, 10.107], [3.923, 3.705, 9.884], [1.915, 5.574, 11.018], [6.418, 3.913, 6.816], [10.377, 4.962, 6.283], [2.784, 7.264, 5.392], [4.368, 7.564, 10.409], [9.904, 6.512, 12.174], [8.721, 4.552, 11.084], [7.945, 8.136, 11.814], [0.256, 6.779, 8.614], [2.85, 0.103, 12.933], [8.732, 7.862, 14.477], [2.973, 2.084, 6.696], [9.569, 7.434, 9.56], [0.846, 8.879, 5.049], [0.9, 4.532, 11.739], [8.918, 4.305, 6.038], [7.194, 1.989, 16.532], [3.667, 0.363, 23.887], [10.287, 7.361, 22.423], [6.153, 2.112, 22.123], [8.699, 5.656, 19.782], [6.151, 5.611, 22.13], [4.788, 7.364, 20.252], [10.064, 0.35, 20.2], [7.265, 5.803, 18.157], [4.714, 5.715, 18.233], [2.255, 7.418, 19.955], [0.902, 9.109, 22.131], [10.027, 3.928, 20.245], [0.9, 5.612, 22.136], [0.86, 7.45, 18.22], [0.564, 0.359, 16.355], [2.374, 2.112, 23.515], [6.168, 0.31, 18.702], [8.916, 3.86, 23.892], [8.876, 2.117, 21.928], [3.939, 8.199, 15.237], [10.005, 7.347, 20.21], [3.629, 2.118, 21.931], [4.811, 9.165, 18.26], [10.287, 3.861, 22.42], [3.464, 2.002, 19.724], [2.65, 1.422, 17.892], [0.785, 4.056, 18.365], [8.859, 2.089, 19.798], [6.152, 9.11, 22.128], [7.339, 9.055, 18.197], [10.356, 2.192, 18.353], [3.628, 9.109, 21.934], [3.665, 3.861, 23.89], [8.874, 5.61, 21.935], [2.373, 5.61, 23.52], [3.348, 9.126, 19.821], [2.161, 9.158, 18.081], [8.734, 9.084, 19.834], [2.373, 9.11, 23.518], [0.907, 0.344, 18.402], [8.916, 0.364, 23.882], [8.914, 7.361, 23.893], [7.622, 9.11, 23.516], [7.553, 0.336, 20.142], [10.29, 0.362, 22.415], [6.474, 3.86, 23.941], [3.624, 5.61, 21.933], [7.624, 2.112, 23.512], [3.664, 7.36, 23.888], [5.04, 0.362, 22.417], [6.477, 0.363, 23.941], [1.224, 3.86, 23.947], [3.358, 5.632, 19.821], [7.622, 5.61, 23.518], [7.566, 3.797, 19.754], [6.002, 4.063, 18.548], [1.227, 0.362, 23.941], [1.224, 7.363, 23.951], [6.474, 7.362, 23.944], [5.158, 2.159, 18.55], [4.793, 0.296, 20.27], [2.239, 0.339, 20.1], [5.036, 3.861, 22.416], [8.876, 9.107, 21.933], [4.784, 4.017, 20.26], [2.067, 5.704, 18.225], [0.902, 2.113, 22.128], [5.037, 7.359, 22.417], [6.594, 3.5, 16.602], [6.09, 7.418, 18.683], [7.476, 7.381, 20.124], [2.312, 3.716, 19.702], [8.038, 5.514, 15.557], [8.738, 9.809, 16.134], [3.111, 5.914, 16.114], [0.252, 2.264, 15.198], [9.972, 5.645, 18.186], [1.324, 0.302, 13.414], [3.664, 10.318, 16.259], [8.239, 10.257, 13.49], [6.135, 0.712, 16.476], [9.744, 0.664, 11.933], [1.197, 3.831, 16.416], [1.065, 7.322, 16.27], [9.593, 4.236, 13.676], [10.034, 9.124, 18.245], [5.822, 1.36, 12.078], [0.755, 8.097, 13.839], [8.457, 1.879, 15.547]]}, "structure_after_r2SCAN": {"cell_angstrom": [10.5, 10.5, 29.0], "elements": "Si Si O O Si O O Si O Si Si Si O O O O Si Si O O O O Si O O O O O Si O Si O O O O O Si O Si O Si O O O O O O O O O Si O Si Si Si Si O Si O O O O O Si Si O O O O O O Si O Hf O Hf O O O O O O O O O Hf O Hf Hf O O O O O O Hf Hf O Hf Hf O O O O O O Hf Hf O Hf Hf Hf O O Hf O Hf O O Hf O Hf O O Hf Hf O Hf O O O O O O Hf O O O O Hf O Hf O O Sr Sr Sr Nd O O Nd O O Sr O O O O Sr Sr O", "tags": "01100001000110100010110101011010010101101011100000010111000111101101010122212111112121121221121211112112222111212221222222221211222111221122111111111111111111111", "positions_angstrom": [[4.136, 7.156, 6.248], [7.7, 8.904, 13.022], [7.8, 2.243, 10.98], [8.192, 3.64, 8.567], [0.783, 10.255, 5.9], [3.46, 0.611, 8.932], [5.888, 6.121, 8.467], [3.774, 7.642, 11.942], [10.328, 5.417, 7.845], [1.398, 2.364, 6.394], [1.23, 7.497, 5.82], [5.247, 7.901, 14.419], [10.254, 9.135, 11.456], [1.045, 3.868, 5.97], [2.542, 2.886, 9.789], [9.166, 0.664, 8.766], [3.33, 0.616, 7.325], [4.938, 7.411, 8.864], [4.652, 6.953, 13.154], [4.761, 0.127, 6.786], [7.944, 1.853, 17.473], [6.14, 7.179, 15.566], [5.347, 4.935, 7.445], [3.328, 0.976, 11.421], [4.253, 4.158, 8.354], [3.217, 9.124, 12.381], [7.31, 9.97, 7.001], [1.367, 6.358, 9.705], [9.376, 7.889, 11.037], [4.71, 5.647, 6.129], [8.541, 3.345, 10.134], [0.608, 2.029, 7.775], [0.932, 1.259, 5.265], [1.074, 0.706, 9.988], [3.703, 7.352, 7.807], [3.414, 5.042, 10.716], [5.804, 9.42, 7.07], [5.105, 3.006, 10.656], [9.887, 5.054, 12.137], [8.168, 1.87, 6.62], [10.483, 1.531, 9.112], [9.794, 10.191, 6.497], [6.137, 8.913, 13.532], [3.959, 0.785, 13.828], [2.338, 6.831, 12.084], [0.265, 6.257, 5.376], [1.03, 7.616, 7.449], [5.348, 8.243, 6.002], [2.071, 10.156, 6.919], [5.714, 8.797, 8.573], [7.937, 3.423, 6.993], [10.091, 2.735, 10.079], [8.584, 0.428, 7.244], [2.591, 1.317, 10.054], [3.964, 3.74, 9.899], [1.965, 5.643, 11.003], [6.418, 3.913, 6.816], [10.377, 4.962, 6.283], [2.784, 7.264, 5.392], [4.427, 7.566, 10.444], [9.951, 6.686, 12.033], [8.796, 4.713, 10.973], [7.832, 8.144, 11.548], [0.256, 6.779, 8.614], [2.904, 0.211, 12.777], [8.678, 8.194, 14.119], [2.973, 2.084, 6.696], [9.543, 7.479, 9.444], [0.846, 8.879, 5.049], [0.933, 4.622, 11.719], [8.918, 4.305, 6.038], [7.391, 2.188, 15.936], [3.891, 0.582, 23.296], [10.511, 7.579, 21.833], [6.377, 2.33, 21.532], [8.834, 5.844, 19.213], [6.374, 5.829, 21.54], [5.0, 7.566, 19.581], [10.263, 0.616, 19.646], [7.432, 5.93, 17.612], [4.857, 5.822, 17.624], [2.446, 7.629, 19.457], [1.126, 9.328, 21.54], [10.226, 4.118, 19.669], [1.123, 5.83, 21.546], [0.986, 7.673, 17.783], [0.811, 0.476, 15.894], [2.598, 2.33, 22.924], [6.352, 0.531, 18.122], [9.139, 4.078, 23.301], [9.1, 2.335, 21.337], [3.894, 8.458, 15.092], [10.194, 7.541, 19.621], [3.853, 2.337, 21.34], [4.966, 9.444, 17.688], [10.51, 4.079, 21.83], [3.668, 2.243, 19.183], [2.737, 1.732, 17.406], [0.979, 4.271, 17.866], [9.034, 2.314, 19.212], [6.376, 9.328, 21.537], [7.485, 9.293, 17.601], [10.504, 2.422, 17.703], [3.851, 9.327, 21.344], [3.889, 4.079, 23.299], [9.097, 5.828, 21.344], [2.597, 5.828, 22.929], [3.556, 9.318, 19.27], [2.291, 9.362, 17.592], [8.837, 9.27, 19.27], [2.596, 9.328, 22.928], [1.064, 0.558, 17.947], [9.139, 0.582, 23.291], [9.138, 7.579, 23.303], [7.846, 9.328, 22.925], [7.746, 0.557, 19.56], [10.514, 0.58, 21.824], [6.698, 4.078, 23.35], [3.848, 5.828, 21.343], [7.848, 2.33, 22.921], [3.888, 7.578, 23.298], [5.264, 0.58, 21.826], [6.7, 0.581, 23.35], [1.448, 4.078, 23.356], [3.57, 5.858, 19.24], [7.846, 5.828, 22.928], [7.739, 3.976, 19.195], [6.176, 4.24, 17.948], [1.451, 0.58, 23.351], [1.448, 7.581, 23.36], [6.698, 7.58, 23.353], [5.29, 2.351, 17.913], [5.006, 0.536, 19.699], [2.453, 0.55, 19.57], [5.26, 4.079, 21.825], [9.1, 9.325, 21.342], [4.991, 4.193, 19.682], [2.201, 5.958, 17.704], [1.126, 2.331, 21.537], [5.26, 7.577, 21.827], [6.824, 3.708, 15.988], [6.223, 7.593, 17.88], [7.646, 7.581, 19.42], [2.509, 3.958, 19.179], [8.413, 5.913, 15.309], [8.876, 10.025, 15.706], [2.922, 6.03, 15.465], [0.436, 2.425, 14.895], [10.098, 5.806, 17.626], [1.37, 0.494, 13.178], [3.737, 10.605, 15.968], [7.951, 10.478, 12.962], [6.321, 0.931, 15.884], [9.727, 0.89, 11.883], [1.437, 4.088, 15.917], [0.962, 7.472, 15.808], [9.624, 4.477, 13.596], [10.17, 9.359, 17.75], [5.93, 1.409, 12.139], [0.779, 8.37, 13.558], [8.674, 1.975, 14.979]]}, "notes_on_the_results": {"known_limit": "Where our DFT code holds a lanthanide's 4f shell in the core, it uses pslibrary's PAW files with an added f projector. That projector was set by agreement with VASP, so a repeat in VASP isn't wholly independent. "}, "run_times": ["melt and quench of 2 cells with the learned potential PET-MAD, 64 runs (161 atoms): 1,930 to 5,712 s each on 4 vCPUs (AMD EPYC, Intel Xeon).", "r²SCAN relaxation in our DFT code, 128 runs (161 atoms): 146 to 1,354 s each on 16 vCPUs (AMD EPYC, Intel Xeon).", "HSE06 single point in our DFT code, 4 runs (161 atoms): 535 to 1,103 s each on 16 vCPUs (AMD EPYC, Intel Xeon)."]}